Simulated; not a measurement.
{"formula": "Ca3Rh2Ga3", "space_group": "Pnma", "property": "vacancy", "of": {"defect": "Ga vacancy", "site": ["Ga", "4c", 0.3555, 0.25, 0.5773], "charge": 0}, "method": {"name": "r²SCAN supercell, relaxed in a fixed cell", "program": "dft", "known_error": "In 25 pure metals the vacancy's energy was 0.3 eV from the measured one on average and up to 1.1 eV off; no alloy or metallic compound was checked, and of magnetic compounds only two oxides, whose O vacancies were 0.3 and 0.9 eV too high."}, "notes": ["It is in a supercell of 64 atoms that repeats every 9.9 Å.", "In the compound the chemical potential of Ga is at most its element's, and wherever it is lower, the vacancy costs less by as much.", "An element's sites are numbered in the order in which the structure lists them."], "structure": {"cell": {"a": 8.059, "b": 14.789, "c": 5.835}, "sites": [["Ca", "4c", 0.1994, 0.25, 0.1187], ["Ca", "8d", 0.0475, 0.1085, 0.6162], ["Rh", "8d", 0.1082, 0.5956, 0.8987], ["Ga", "4c", 0.3555, 0.25, 0.5773], ["Ga", "8d", 0.1801, 0.0404, 0.1283]], "relaxed_in": "r²SCAN", "starting_structure": "a calculated one from the Materials Project"}, "values": {"formation_energy_with_its_atom_put_in_its_element_eV": 1.85, "the_same_with_no_atom_moved_eV": 2.21, "element_as": "α-Ga (space group Cmce)", "change_of_net_moment_muB": 0.0}, "ground_state": {"method": "r²SCAN", "program": "dft", "energy_above_hull_meV_per_atom": 11, "magnetic_order": "none"}, "notes_on_the_results": {"notes": ["Of the sites that DFT relaxed, the cheapest is Ga1.", "Relaxing moves the nearest atoms: 2 Rh by 0.28 Å outwards; 2 Ca by 0.23 to 0.35 Å inwards.", "A learned potential (PET-OMat) gave DFT its first guesses, and found no other low minimum by pushing the atoms around this vacancy. From the undistorted crystal, DFT reached the same energy. Also relaxed: Ga2, 0.21 eV higher (its largest move is Ca's 0.29 Å). That comparison is only on the relaxation's coarser k-points."]}, "run_times": {"this_property": ["The learned potential PET-OMat, relaxations of a supercell with a vacancy (63 atoms, 2 defect positions): 54 s on 16 vCPUs (AMD EPYC).", "r²SCAN relaxation in a fixed cell, 4 runs (16 k-points): from 29 s (64 atoms, 4 steps) to 2.6 min (63 atoms, 4 steps) on 16 vCPUs, summing to 7.3 min.", "r²SCAN single point, 10 runs: from 66 s (32 atoms, 216 k-points) to 13 min (63 atoms, 16 k-points, spin-polarised) on 16 vCPUs (Intel Xeon), summing to 68 min.", "r²SCAN single point (32 atoms, 32 k-points): 82 s on 4 vCPUs (Intel Xeon).", "Together these used 20 vCPU-hours.", "Its runs, timed or not, include those on the perfect crystal, but not any shared ones behind its element's energy."]}}